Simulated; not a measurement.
{"formula": "Fe2Se3S", "space_group": "Pm", "property": "piezoelectric response", "method": {"name": "r²SCAN, from the Berry phases and stresses of strained cells, the Born charges and the vibrations at Γ, at 0 K", "program": "dft", "known_error": "In our tests of r²SCAN on three crystals like wurtzite, d₃₃ was 2 to 20% from the measured one, and a soft crystal's coefficients, or those whose electrons' and atoms' parts largely cancel, can be much further off."}, "notes": ["The coefficients are the independent ones of one domain, in Voigt's notation, with x along a and y in the plane of a and b. e is for a held strain, and d for a free crystal. Both change sign in the inverted crystal."], "values": {"largest_longitudinal_e_C_per_m2": 0.11, "largest_longitudinal_d_pC_per_N": 0.4, "largest_shear_d_pC_per_N": 0.9, "size_of_hydrostatic_d_pC_per_N": 0.7, "largest_longitudinal_g_mV_m_per_N": 2.4, "largest_thickness_coupling_k2_percent": 0.0, "largest_shear_thickness_coupling_k2_percent": 0.0, "largest_clamped_film_e31f_C_per_m2": 0.17, "largest_harvesting_figure_GPa": 0.13, "e_C_per_m2": {"e11": 0.03, "e12": 0.18, "e13": 0.06, "e15": 0.05, "e24": 0.04, "e26": 0.03, "e31": 0.01, "e32": -0.02, "e33": -0.07, "e35": -0.06}, "d_pC_per_N": {"d11": -0.1, "d12": 0.7, "d13": 0.1, "d15": 0.5, "d24": 0.5, "d26": 0.3, "d31": 0.1, "d32": -0.1, "d33": -0.2, "d35": -0.5}, "elastic_constants_GPa": {"C11": 259, "C12": 85.6, "C13": 41.8, "C22": 258, "C23": 39.3, "C33": 330, "C44": 83.4, "C55": 120, "C66": 116, "C15": 3.8, "C25": -0.7, "C35": -3.8, "C46": -0.9}}, "structure": {"cell": {"a": 4.704, "b": 3.534, "c": 5.674, "beta": 91.01}, "sites": [["Fe", "1a", 0, 0, 0], ["Fe", "1b", 0.4848, 0.5, 0.4875], ["Se", "1a", 0.2013, 0, 0.6242], ["Se", "1a", 0.7759, 0, 0.3632], ["Se", "1b", 0.6998, 0.5, 0.869], ["S", "1b", 0.2789, 0.5, 0.1254]], "relaxed_in": "r²SCAN", "starting_structure": "a calculated one from the Open Quantum Materials Database"}, "ground_state": {"method": "r²SCAN", "program": "dft", "energy_above_hull_meV_per_atom": 38, "magnetic_order": "none"}, "notes_on_the_results": {"notes": ["The longitudinal e is largest in size along (x, y, z) = (0.62, 0.76, 0.19), at +0.11 C/m². Of that, −0.06 comes from the electrons with the atoms held, and +0.17 from the atoms' shifts, to which the vibration at 245 cm⁻¹ (70% Se and 27% Fe, by kinetic energy) gives +0.08.", "A plate's most nearly longitudinal thickness vibration has a coupling k² of under 0.1%, however the plate is cut. A shear thickness vibration's k² is under 0.1% in any cut.", "In a film that its substrate holds in the plane, the transverse coefficient e₃₁,f, which is the charge on its faces for a stretch in the plane, is up to 0.17 C/m² in size, with the film's normal along (x, y, z) = (−0.95, 0.00, 0.31). With that normal, e₃₁,f is −0.17 C/m² for a stretch along (x, y, z) = (0.00, 1.00, 0.00), against −0.12 for one across that. Of the −0.17, −0.02 comes from the electrons with the atoms held, and −0.15 from the atoms' shifts, to which the vibration at 245 cm⁻¹ (70% Se and 27% Fe, by kinetic energy) gives −0.20. The harvesting figure e₃₁,f²/ε is up to 0.13 GPa, with the normal along (x, y, z) = (−0.95, 0.00, 0.33), where the film's relative permittivity is 26.2.", "In size, the largest longitudinal d is 0.4 pC/N, along (x, y, z) = (0.53, 0.81, 0.24). The largest voltage coefficient g of a plate with electrodes on its faces, which is d over the free crystal's permittivity, both along its normal, is 2.4 mV m/N, along (x, y, z) = (0.48, 0.85, 0.23). The largest shear coefficient of any cut is 0.9 pC/N in size, with the field along (x, y, z) = (−0.80, 0.57, 0.16), and the shear in a plane that contains the field. The hydrostatic coefficient, which is the polarisation that an equal pressure on all sides gives, is 0.7 pC/N in size.", "The remaining notes are on the crystal's structure and ground state.", "At its size, the gap in r²SCAN is typically 20 to 40% too narrow, by our tests, and can be under half the real one."]}, "run_times": {"this_property": ["r²SCAN DFPT Γ-point phonons, permittivity and Born charges with their ground state (6 atoms, 240 k-points, further k-points of its own for the field's response): 32 s on 16 vCPUs (AMD EPYC).", "r²SCAN single point with Berry-phase polarisation, 9 runs (6 atoms, 420 k-points): 25 to 56 s each on 4 vCPUs (AMD EPYC), summing to 6.0 min.", "Together these used 33 vCPU-minutes."]}}